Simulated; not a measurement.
{"formula": "YCo4Si", "space_group": "P-6m2", "property": "Bader charges", "method": {"name": "r²SCAN, with Bader's analysis of the density", "program": "our DFT code", "known_error": "In our tests on over 100 crystals, our DFT code's and VASP's mean charges of an element differed by 0.01 e in the median, and by about 0.3 e at most, in perchlorates, where our DFT code's match a calculation with all the electrons."}, "notes": ["Sites are numbered by element in the order of the structure's list, and are given only where an element's atoms differ by 0.05 e or more.", "A Bader charge is not an oxidation state: in a salt it's usually smaller, and in an alloy it also counts how the atoms share the space.", "Our own script averages the atoms' charges, and gives any maximum of the density on a bond between two like atoms of a non-metal or metalloid to those atoms.", "Electrons between the atoms, as in an electride, count as an atom's unless the density has a maximum there.", "The remaining notes are on the crystal's structure and ground state.", "r²SCAN puts the magnetic metals Cr, Fe and Co too low in energy beside many of their compounds, so one that has been made can seem unstable, most of all where that element is among its competing phases.", "r²SCAN can give a metal moments that are too large, or that the real one lacks, and can choose the wrong order."], "values": {"mean_charges_e": {"Y": 1.69, "Co": -0.34, "Si": -0.33}, "charges_of_unlike_sites_e": {"Co1": -0.25, "Co2": -0.37}, "mean_basin_volumes_Å3": {"Y": 14.3, "Co": 13.5, "Si": 14.4}}, "structure": {"cell": {"a": 5.037, "c": 3.767}, "sites": [["Y", "1a", 0, 0, 0], ["Co", "1c", "1/3", "2/3", 0], ["Co", "3k", 0.5002, 0.4998, 0.5], ["Si", "1e", "2/3", "1/3", 0]], "relaxed_in": "r²SCAN", "starting_structure": "a calculated one from the Materials Project"}, "ground_state": {"method": "r²SCAN", "program": "our DFT code", "energy_above_hull_meV_per_atom": 84, "magnetic_order": "ferromagnetic"}, "run_times": {"this_property": ["Our DFT code, r²SCAN single point with Bader charges (6 atoms, 1,300 k-points, spin-polarised): 2.7 min on 4 vCPUs (Intel Xeon)."]}}